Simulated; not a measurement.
{"formula": "K2WO4", "space_group": "C2/m", "property": "relaxed structure and ground state", "method": {"name": "HSEsol", "program": "dft", "in_general": "The crystal is relaxed with density functional theory in a plane-wave PAW code, using HSEsol, a hybrid of PBEsol with a quarter of exact exchange at short range, with spin. DFT starts from a learned potential's guess (PET-MAD or PET-OMat) where that lies near the starting structure, and from the starting structure too where the guess goes far. A few collinear magnetic orders are tried wherever a moment survives, and the relaxation keeps the starting symmetry unless such an order lowers it. All this is at 0 K, for perfectly ordered crystals, without zero-point energy, spin–orbit coupling, a Hubbard U or long-range dispersion forces. Here r²SCAN relaxes each crystal first and searches its magnetic orders. HSEsol then relaxes it again on a coarser k-mesh, and its energy is corrected to the usual mesh by the change that r²SCAN shows between the two. In HSE06, where we tested it, that leaves an error of about 2 meV per atom in an insulator, and up to 20 in a metal. Where both functionals give a crystal no moments and a gap of over 0.15 eV, and r²SCAN shows that the coarser mesh displaces its structure, that is corrected in the same way.", "caveats": ["HSEsol keeps HSE06's screening length, which HSE06's authors chose partly by its agreement with 13 solids' measured band gaps, and this crystal may have been among them."]}, "structure": {"cell": {"a": 12.289, "b": 6.087, "c": 7.493, "beta": 116.05}, "sites": [["K", "4i", 0.0078, 0, 0.2325], ["K", "4i", 0.3446, 0, 0.2522], ["W", "4i", 0.3241, 0, 0.7729], ["O", "4i", 0.1668, 0, 0.6142], ["O", "4i", 0.4118, 0, 0.6385], ["O", "8j", 0.1426, 0.263, 0.076]], "relaxed_in": "HSEsol", "starting_structure": "a measured one from the Crystallography Open Database", "before_relaxation": {"space_group": "C2/m", "cell": {"a": 12.39, "b": 6.105, "c": 7.56, "beta": 115.96}, "sites": [["K", "4i", 0.01, 0, 0.235], ["K", "4i", 0.346, 0, 0.259], ["W", "4i", 0.3245, 0, 0.7725], ["O", "4i", 0.164, 0, 0.623], ["O", "4i", 0.416, 0, 0.649], ["O", "8j", 0.141, 0.261, 0.074]]}}, "values": {"volume_Å3_per_atom": 17.98, "density_g_per_cm3": 4.3, "formation_energy_eV_per_atom": -2.217, "band_gap_eV": 6.15, "least_direct_gap_eV": 6.36, "magnetic_order": "none"}, "measured": ["Measured at an unlisted temperature: a = 12.390 Å, b = 6.105 Å, c = 7.560 Å and β = 115.96° (Koster et al., Acta Crystallographica B 25, 1704, 1969; COD 2107025). The relaxed volume is 2.1% smaller. In the measured cell, the relaxed fractional coordinates put every atom within 0.09 Å of its measured place."], "notes_on_the_results": {"notes": ["Relaxed K₂WO₄: space group C2/m, 14 atoms in the primitive cell, 17.98 Å³ per atom, 4.30 g/cm³", "Neighbours: K1 has 8 O at 2.66 to 3.21 Å. K2 has 8 O at 2.64 to 3.23 Å. W has 4 O at 1.77 Å [WO₄ tetrahedron]. O1 has 1 W at 1.77 Å and 4 K (1 at 2.66, 1 at 2.84 and 2 at 3.23 Å). O2 has 1 W at 1.77 Å and 4 K (1 at 2.64, 1 at 2.73 and 2 at 3.21 Å). O3 has 1 W at 1.77 Å and 4 K (2 at 2.75, 1 at 2.90 and 1 at 2.91 Å). The shortest K–K distance is 3.40 Å and K–W 3.49 Å.", "Formation energy: −2.217 eV per atom, from bcc K (space group Im-3m), bcc W (space group Im-3m) and O₂ molecules.", "Magnetism: no moments.", "r²SCAN had relaxed the crystal to 18.26 Å³ per atom.", "Band gap (HSEsol): 6.15 eV, indirect, from the zone-boundary point k = (1, 0, −0.5) to Γ. The least direct gap is 6.36 eV, at Γ. On this structure r²SCAN's gap is 5.30 eV, and its least direct gap is 5.50 eV. Here k is in the reciprocal axes of the conventional cell."]}, "run_times": {"this_calculation": ["r²SCAN single point, 2 runs (14 atoms): 4 s (16 k-points) and 11 s (36 k-points, spin-polarised) on 4 vCPUs (AMD EPYC).", "r²SCAN single point, 2 runs (14 atoms, 180 k-points): 6 to 9 s each on 16 vCPUs (AMD EPYC).", "r²SCAN relaxation (14 atoms, 36 k-points, 4 steps): 11 s on 4 vCPUs (AMD EPYC).", "HSEsol relaxation (14 atoms, 16 k-points, 6 steps): 2.0 min on 16 vCPUs (AMD EPYC).", "r²SCAN single point with band energies (14 atoms, 36 k-points, bands at 107 k-points): 8 s on 16 vCPUs (Intel Xeon).", "r²SCAN single point with band energies, 2 runs (14 atoms, 36 k-points): 6 s (bands at 11 k-points) and 8 s (bands at 21 k-points) on 4 vCPUs (AMD EPYC).", "HSEsol single point with band energies (14 atoms, 3×3×3 k-mesh, bands at 3 k-points): 30 s on 16 vCPUs (AMD EPYC).", "Together these used 49 vCPU-minutes."]}}